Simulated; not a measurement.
{"formula": "Ba(SCN)2", "space_group": "C2/c", "property": "relaxed structure and formation energy", "method": {"name": "r²SCAN", "program": "dft", "known_error": "On compounds other than oxides and halides in our tests, it missed measured formation enthalpies by 0.06 eV per atom and volumes by 1.6% on average. Its competing phases and elements may have used any of our builds. Put on one zero, their energies agreed within 0.13 meV per atom in nine of ten, but about one magnetic run in fifty ended in another state."}, "notes": ["A learned potential took the relaxation's first steps, and DFT finished it. No distortion of lower symmetry was looked for, except any that an order of spins or orbitals brings, so the crystal may be unstable against one.", "The hull is built from a list of measured and predicted phases of these elements, in the same method. Most of those were relaxed by a learned potential and then loosely by DFT, which in a few left the potential's cell as it was.", "Our list of phases has no other structure of this formula, so none was compared.", "The gap in r²SCAN is typically 20 to 30% too narrow, by our tests."], "structure": {"cell": {"a": 10.443, "b": 6.86, "c": 8.541, "beta": 89.56}, "sites": [["Ba", "4e", 0, 0.1036, 0.25], ["C", "8f", 0.1204, 0.356, 0.6073], ["N", "8f", 0.0626, 0.2223, 0.5578], ["S", "8f", 0.2011, 0.4617, 0.1777]], "relaxed_in": "r²SCAN", "before_relaxation": {"source": "a calculated one from the Materials Project", "space_group": "C2/c", "cell": {"a": 10.774, "b": 6.818, "c": 8.743, "beta": 92.01}, "sites": [["Ba", "4e", 0, 0.1013, 0.25], ["C", "8f", 0.122, 0.3585, 0.605], ["N", "8f", 0.0644, 0.2213, 0.5568], ["S", "8f", 0.2017, 0.4563, 0.1724]]}}, "values": {"formation_energy_eV_per_atom": -0.586, "energy_above_hull_meV_per_atom": 135, "cohesive_energy_eV_per_atom": 5.27, "band_gap_eV": 4.36, "gap_is_direct": false, "least_direct_gap_eV": 4.38, "density_g_per_cm3": 2.75, "volume_Å3_per_atom": 21.85, "magnetic_order": "none", "dimensions_of_bonding": 3, "is_polar": false, "nearest_neighbours_Å": {"C–N": 1.18, "C–S": 1.63, "Ba–N": 2.83}, "neighbours": {"Ba": "4 N (2 at 2.83 and 2 at 2.85 Å) and 4 S (2 at 3.29 and 2 at 3.33 Å) [BaN₄S₄ square antiprism]", "C": "1 N at 1.18 Å and 1 S at 1.63 Å (N–C–S 179°)", "N": "1 C at 1.18 Å and 2 Ba at 2.83 and 2.85 Å", "S": "1 C at 1.63 Å and 2 Ba at 3.29 and 3.33 Å"}, "shortest_distances_of_other_pairs_Å": {"Ba–C": 3.6}, "lowest_mixture_of_other_formulas": [{"formula": "BaS2", "space_group": "C2/c", "share_of_atoms": 0.429, "formation_energy_eV_per_atom": -1.672, "structure_is_from": "the Materials Project"}, {"formula": "N2", "space_group": "Pa-3", "share_of_atoms": 0.286, "formation_energy_eV_per_atom": -0.016, "structure_is_from": "the Materials Project"}, {"formula": "C", "share_of_atoms": 0.286}], "energy_above_that_mixture_meV_per_atom": 135}, "measured": ["Measured: volume 21.29 Å³/atom (diffraction)."], "notes_on_the_results": {"notes": ["Through its 4 N and 4 S, Ba shares edges with 2 Ba, and corners with 4 Ba. That count leaves out C.", "The formation energy is relative to bcc Ba, graphite, N₂ molecules and orthorhombic S₈.", "The relaxed crystal is itself among the listed phases, one from the Materials Project, and the Materials Project or the COD lists a sample in its space group.", "No moments survive from a start with parallel spins.", "The band gap is indirect, from a point near k = (0.89, 0, 0.33) to a point near k = (1, 0, 0.33). At their nearest, the two edges' k-points lie 0.07 Å⁻¹ apart. The least direct gap lies at a point near k = (1, 0, 0.33). Here k is in the reciprocal axes of the conventional cell."]}, "run_times": {"relaxation_and_ground_state": ["r²SCAN single point, 2 runs (14 atoms): 9 s (144 k-points) and 12 s (36 k-points, spin-polarised) on 4 vCPUs.", "r²SCAN relaxation (14 atoms, 36 k-points, 6 steps): 12 s on 4 vCPUs (AMD EPYC 9R14).", "r²SCAN single point with band energies, 2 runs (14 atoms, 36 k-points): 18 s (bands at 74 k-points) and 21 s (bands at 25 k-points) on 4 vCPUs.", "Together these used 4.8 vCPU-minutes."]}}